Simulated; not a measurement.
{"formula": "C14H18Cl2N2O2Ti", "space_group": "Cc", "property": "effective masses", "method": {"name": "r²SCAN+rVV10 without spin–orbit coupling or phonons, as the bare bands' conductivity masses, averaged over each edge's carriers at 300 K", "program": "The DFT code and BoltzTraP2 26.3.1"}, "notes": ["A carrier's mass is the harmonic mean over directions.", "The distance to the next band is the least at one k-point, among the states within 0.1 eV of the edge.", "A density-of-states mass gives the effective density of states at 300 K, and can lie under the conductivity mass where a band isn't parabolic.", "The remaining notes are on the crystal's structure and ground state.", "In a crystal of molecules, the gap in r²SCAN+rVV10 was typically 35 to 45% narrower than by G₀W₀ in our tests."], "caution": "The crystal's structure or ground state is in some doubt; see the notes after the results.", "structure": {"cell": {"a": 6.527, "b": 15.542, "c": 15.896, "beta": 93.69}, "sites": [["N", "4a", 0.008, 0.0411, 0.003], ["N", "4a", 0.0493, 0.0993, 0.1735], ["H", "4a", 0.0634, 0.1054, 0.8042], ["H", "4a", 0.0335, 0.3865, 0.4519], ["H", "4a", 0.0771, 0.4005, 0.9107], ["H", "4a", 0.0303, 0.1434, 0.4487], ["H", "4a", 0.0808, 0.2864, 0.9196], ["H", "4a", 0.0898, 0.3151, 0.1708], ["H", "4a", 0.1834, 0.3518, 0.0042], ["H", "4a", 0.14, 0.3469, 0.7787], ["H", "4a", 0.178, 0.2133, 0.3885], ["H", "4a", 0.195, 0.3548, 0.3154], ["H", "4a", 0.2554, 0.0421, 0.9286], ["H", "4a", 0.1984, 0.1009, 0.3753], ["H", "4a", 0.2404, 0.4577, 0.5662], ["H", "4a", 0.2747, 0.216, 0.0489], ["H", "4a", 0.2757, 0.1982, 0.7494], ["H", "4a", 0.3262, 0.473, 0.7268], ["H", "4a", 0.3342, 0.2061, 0.5321], ["H", "4a", 0.4358, 0.2126, 0.1415], ["Ti", "4a", 0.2257, 0.0041, 0.6098], ["C", "4a", 0.0285, 0.2524, 0.1853], ["C", "4a", 0.0619, 0.3465, 0.954], ["C", "4a", 0.095, 0.0589, 0.9309], ["C", "4a", 0.1226, 0.1781, 0.1581], ["C", "4a", 0.1784, 0.1517, 0.4216], ["C", "4a", 0.1923, 0.4016, 0.4429], ["C", "4a", 0.2829, 0.3834, 0.3683], ["C", "4a", 0.2779, 0.3373, 0.7456], ["C", "4a", 0.3086, 0.4405, 0.5083], ["C", "4a", 0.3085, 0.1789, 0.1071], ["C", "4a", 0.3522, 0.1508, 0.4901], ["C", "4a", 0.353, 0.2556, 0.7294], ["C", "4a", 0.3807, 0.4081, 0.717], ["C", "4a", 0.4879, 0.4044, 0.362], ["O", "4a", 0.3423, 0.0759, 0.5405], ["O", "4a", 0.3656, 0.0952, 0.0877], ["Cl", "4a", 0.4018, 0.0284, 0.7414], ["Cl", "4a", 0.4566, 0.3992, 0.1393]], "relaxed_in": "r²SCAN+rVV10", "starting_structure": "a measured one from the Crystallography Open Database"}, "values": {"electron_mass_mₑ": 20, "electron_masses_by_direction_mₑ": {"at 5° from [101]": 17, "at 24° from a": 20, "along b": 22}, "electron_density_of_states_mass_mₑ": 11, "effective_density_of_conduction_states_at_300_K_per_cm3": 8.9e+20, "conduction_bottom_at": "Γ", "distance_to_the_next_conduction_band_eV": 0.0, "hole_mass_mₑ": 10, "hole_masses_by_direction_mₑ": {"at 5° from a": 4.7, "along b": 22, "at 5° from the normal to the ab plane": 34}, "hole_density_of_states_mass_mₑ": 7.3, "effective_density_of_valence_states_at_300_K_per_cm3": 4.9e+20, "valence_top_at": "Γ", "distance_to_the_next_valence_band_eV": 0.0}, "ground_state": {"method": "r²SCAN+rVV10", "program": "dft", "energy_above_hull_meV_per_atom": 195, "magnetic_order": "none"}, "notes_on_the_results": {"notes": ["The remaining notes are on the crystal's structure and ground state.", "The crystal's relaxation moved far from the starting structure."], "on_the_method": {"known_error": "We have no test on crystals of molecules or on bands as narrow as its electrons' and holes', whose masses depend strongly on the functional, and whose real carriers often hop as small polarons."}}, "run_times": {"this_property": ["r²SCAN+rVV10 single point with band energies, 5 runs (78 atoms, 12 k-points): from 8 s (bands at 1 k-point) to 4.9 min (bands at 320 k-points) on 16 vCPUs, summing to 14 min.", "BoltzTraP2, band interpolation and Boltzmann transport (78 atoms, 14 bands, 120 irreducible k-points): 5 s on 4 vCPUs (AMD EPYC).", "Together these used 3.7 vCPU-hours."]}}